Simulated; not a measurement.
{"formula": "Sb2S3", "space_group": "Pnma", "property": "point defect", "of": {"defect": "Mg on Sb's site", "site": ["Sb", "4c", 0.0289, 0.25, 0.1732]}, "method": {"name": "DD-RSH-CAM supercell at one k-point, with the atoms relaxed from where r²SCAN+rVV10 left them after a search in PBEsol, and corrected for its size, with r²SCAN+rVV10's changes of energy in a larger supercell of 120 atoms", "program": "VASP 6.6.1, with our DFT code for the band gap and the permittivities, and pydefect 0.10.1 for the correction", "known_error": "Four deep acceptors' levels were 0.4 to 1.2 eV deeper than measured; those tests had no larger supercell and no relaxation in the hybrid."}, "notes": ["This Mg has no valence electron left to give once the defect's charge is −1, so at +1 the further holes are on the host's atoms, some of which may have formed a new bond. Only the nearest neighbours are listed, so longer bonds may be left out. An element's sites are numbered in the order in which the structure lists them.", "The remaining notes are on the crystal's structure and ground state.", "The gap in r²SCAN+rVV10 is typically 20 to 30% too narrow, by our tests."], "caution": "The crystal's structure or ground state is in some doubt; see the notes after the results.", "structure": {"cell": {"a": 11.479, "b": 3.842, "c": 11.215}, "sites": [["Sb", "4c", 0.0289, 0.25, 0.1732], ["Sb", "4c", 0.3526, 0.25, 0.965], ["S", "4c", 0.0496, 0.25, 0.6223], ["S", "4c", 0.2045, 0.25, 0.3091], ["S", "4c", 0.376, 0.25, 0.5608]], "relaxed_in": "r²SCAN+rVV10", "starting_structure": "a calculated one from the Materials Project"}, "values": {"host_band_gap_eV": 1.76}, "ground_state": {"method": "r²SCAN+rVV10", "program": "our DFT code", "energy_above_hull_meV_per_atom": 0, "magnetic_order": "none"}, "notes_on_the_results": {"notes": ["Charges from +1 to −1 were calculated, in a supercell of 60 atoms whose images lie 11.2 Å apart. There, at one mean-value k-point, away from Γ, VASP relaxed 23 defect structures with PBEsol, and then, with r²SCAN+rVV10, the best at each charge that the defect held. A relaxation stops, often at its first step in the second functional, once it is predicted to gain under 4 meV more in the first or 8 meV in the second, and that gain is counted. One that runs out of steps may have up to 50 meV left. The size correction (after Kumagai and Oba) uses a static permittivity of 11 to 123 by axis. Each of two sites of Sb had its own search through the charges. The numbers here are for the site Sb1, on which the defect costs least in r²SCAN+rVV10, to within 0.05 eV, at a charge of +1.", "VASP then relaxed the perfect cell and two of the defect's structures in DD-RSH-CAM, on the same lattice but without dispersion forces. The perfect cell's atoms moved by up to 0.07 Å, which gained 0.57 eV, and the defect's structures were given the same moves beforehand. The valence-band top is the perfect cell's highest level, moved by r²SCAN's step from its k-point to the true top. The gap of 1.76 eV is DD-RSH-CAM's by our DFT code on r²SCAN's structure, less the 0.04 eV by which relaxing narrowed it at the cell's k-point. These values leave out spin–orbit coupling, which narrows the ground state's gap by 0.05 eV. DD-RSH-CAM's share of exact exchange falls from 100% at short range to 9% at long range, which is the inverse of the crystal's electronic permittivity, and is half way between at 0.4 Å.", "With r²SCAN+rVV10, VASP also relaxed the states that are stable or nearly so in a larger supercell, of 120 atoms whose images lie 16.0 Å apart, and corrected them likewise. That changed their energies by −0.11 eV at +1 and −0.07 eV at −1. DD-RSH-CAM wasn't run in that cell, and its energies at those charges are given the same changes.", "As the Fermi level rises through the gap, the defect's charge goes from +1 to −1. (+1/−1) lies 0.66 eV above the valence-band top and 1.09 eV below the conduction-band bottom. It takes more than one electron at once (negative U), and there the charge 0 lies 0.66 eV higher by a hydrogen-like estimate.", "Counting from the valence-band top, the study from r²SCAN+rVV10's energies, in HSE06's gap of 1.8 eV, has (+1/−1) at 0.49 eV. That puts (+1/−1) 1.34 eV below HSE06's conduction-band bottom.", "At a charge of −1, it has 4 S at 2.47 to 2.79 Å, where Sb had 3 S at 2.47 to 2.51 Å, and lies 0.4 Å off the site. At a charge of +1, it has 4 S at 2.47 to 2.51 Å, where Sb had 3 S at 2.47 to 2.51 Å, and lies 0.8 Å off the site, and one S atom has moved 1.0 Å towards the defect's site.", "The defect's own relaxation in DD-RSH-CAM gained 0.17 eV at +1 and 0.03 eV at −1.", "The levels on the other site are only for information, and are from r²SCAN+rVV10's energies in the first supercell, counted from HSE06's valence-band top. On Sb2 it costs 0.18 eV less in mid-gap, and has (+1/−1) at 0.29 eV.", "The remaining notes are on the crystal's structure and ground state.", "The crystal's relaxation began in space group Pmn2_1 with 20 atoms in the primitive cell, and ended within 0.03 Å of the higher symmetry of space group Pnma.", "Only estimates put some other structures of this formula higher, so one may still be lower. They rest partly on a stored DFT result in ABINIT's r²SCAN, shifted by a fit to the scale of our DFT code's r²SCAN+rVV10, and partly on a structure that a learned potential relaxed, and DFT didn't."]}, "run_times": {"this_property": ["Our DFT code, r²SCAN DFPT permittivity and Born charges with their ground state (20 atoms, 32 k-points, 32-point k-mesh for the density and further k-points of its own for the field's response): 81 s on 16 vCPUs (AMD EPYC).", "Our DFT code, RPA@r²SCAN dielectric matrix at one q-point with its ground state (20 atoms, 2 k-points, 2,063 empty bands, 150 eV screening cutoff): 2.0 min on 16 vCPUs (AMD EPYC).", "Our DFT code, DD-RSH-CAM single point (20 atoms, 32 k-points): 1.9 min on 32 vCPUs (AMD EPYC).", "Our DFT code, DD-RSH-CAM's screened stand-in single point with band energies (20 atoms, 32 k-points, bands at 1 k-point): 2.1 min on 32 vCPUs (AMD EPYC).", "Our DFT code, r²SCAN single point, 2 runs (20 atoms): 13 s (20 k-points) and 20 s (90 k-points) on 4 vCPUs (AMD EPYC).", "Our DFT code, r²SCAN single point with band energies (20 atoms, 20 k-points, bands at 59 k-points): 11 s on 16 vCPUs (AMD EPYC).", "Our DFT code, r²SCAN single point with band energies, 5 runs (20 atoms): from 13 s (20 k-points, bands at 4 k-points) to 18 s (48 k-points, bands at 4 k-points) on 4 vCPUs (AMD EPYC), summing to 80 s.", "Our DFT code, HSE06 single point with band energies (20 atoms, 32 k-points, bands at 2 k-points): 1.9 min on 32 vCPUs (AMD EPYC).", "Our DFT code, r²SCAN DFPT Γ-point phonons, permittivity and Born charges with their ground state (20 atoms, 32 k-points, 32-point k-mesh for the density and further k-points of its own for the field's response): 2.4 min on 16 vCPUs (AMD EPYC).", "Our DFT code, r²SCAN DFPT Γ-point phonons with their ground state (20 atoms, 126 k-points): 2.1 min on 16 vCPUs (AMD EPYC).", "pydefect, finite-size charge corrections, 32 runs: 2 to 5 s each on 4 vCPUs (AMD EPYC), summing to 84 s.", "Its runs, timed or not, include those on the perfect crystal, and the semilocal search for the defect's structures."]}}